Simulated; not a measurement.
{"formula": "Ga1.958Lu0.042O3", "space_group": "C2/m", "property": "random alloy", "of": {"alloy": "(Ga1-xLux)2O3", "x": 0.021}, "method": {"name": "r²SCAN on a special quasirandom cell of 120 atoms, at 0 K and without the entropy of mixing; the gap is HSE06's without spin–orbit coupling, self-consistent on one k-point, plus what a dense mesh adds in the end members, and with degenerate band edges averaged", "program": "The DFT code, and icet 4.0 for the arrangement"}, "notes": ["In our tests two codes' mixing energies differed by up to 1.3 meV per atom, which here would be 0.16 eV in the interaction parameter.", "The cell holds a single Lu atom, so it shows an isolated impurity and no clusters.", "The distances are means over each shared site's 4 or 6 nearest atoms.", "Lu could take 2 kinds of site, and which it prefers wasn't sought.", "Our list of phases has no other structure of this formula, so none was compared.", "Coordinates of k are in the reciprocal axes of the conventional cell."], "caution": "Some of these results are doubtful; see the notes after them.", "values": {"band_gap_eV": 4.18, "band_gap_with_spin_orbit_eV": 4.07, "gap_type": null, "valence_top_at": "near k = (1, 0.1, −0.5)", "conduction_bottom_at": "Γ", "least_direct_gap_eV": 4.19, "bowing_at_this_x_eV": null, "end_members_gaps_in_this_structure_eV": {"Ga2O3": 4.18}, "mixing_energy_meV_per_atom": 3.6, "interaction_parameter_eV_per_shared_site": 0.437, "formation_energy_eV_per_atom": -2.118, "density_g_per_cm3": 6.01, "volume_Å3_per_atom": 10.6, "volume_above_vegards_law_percent": 0.3, "mean_nearest_neighbour_distances_Å": {"Ga–O": 1.94, "Lu–O": 2.18}}, "structure": {"cell": {"a": 12.296, "b": 3.05, "c": 5.819, "beta": 103.79}, "sites": [[{"Ga": 0.979, "Lu": 0.021}, "4i", 0.0906, 0, 0.2941], [{"Ga": 0.979, "Lu": 0.021}, "4i", 0.3416, 0, 0.1864], ["O", "4i", 0.1638, 0, 0.6079], ["O", "4i", 0.1733, 0, 0.0637], ["O", "4i", 0.4955, 0, 0.7561]], "relaxed_in": "r²SCAN", "starting_structure": "one between the relaxed Ga2O3 and Lu2O3, both begun in the structure of Ga2O3, which is a measured one from the Crystallography Open Database"}, "ground_state": {"method": "r²SCAN", "program": "dft", "energy_above_hull_meV_per_atom": 8}, "notes_on_the_results": {"notes": ["The direct and indirect gaps are too close to tell which is the smaller.", "The gap with spin–orbit coupling is HSE06's, less the 0.11 eV that the coupling takes from r²SCAN's gap in this cell.", "The bowing has no value, since the end members' structures differ too much. Taken as they stand, the gaps would give 1.53 eV.", "That figure is of the gap from near k = (1, 0.1, −0.5) to Γ, which is 4.18 eV in Ga2O3 and 5.79 in Lu2O3.", "In the form that it relaxes to, Lu2O3 has a gap of 5.70 eV.", "Lu2O3 keeps this space group, but differs much from Ga2O3 in its atoms' places or its cell's shape, and the mixing energy and Vegard's law are taken from that form.", "Among measured and predicted phases the hull is of Ga2O3 (C2/m) and Lu3Ga5O12 (Ia-3d), and lies 4 meV per atom below those end members.", "The structure is the supercell's average, in Ga2O3's symmetry, and the atoms lie up to 0.23 Å from its sites. A learned potential took the relaxation's first steps, and DFT finished it.", "The formation energy is relative to α-Ga, hcp Lu (ferromagnetic in r²SCAN, unlike the real metal; the moments lower it by about 25 meV per atom) and O₂ molecules."], "on_the_method": {"known_error": "In our tests on crystals other than halides to which it gave 4 to 6 eV, HSE06 missed 14 measured band gaps by 0.4 eV on average, nearly always too narrow, and 28 edges of absorption by as much, either way."}}, "run_times": {"this_property": ["r²SCAN single point, 7 runs (10 atoms): from 10 s (405 k-points) to 28 s (288 k-points) on 4 vCPUs, summing to 1.9 min.", "r²SCAN relaxation, 4 runs (10 atoms): from 13 s (48 k-points, 2 steps) to 2.1 min (24 k-points, 16 steps) on 4 vCPUs, summing to 3.1 min.", "r²SCAN relaxation (120 atoms, 2×2×2 k-mesh, 5 steps): 4.8 min on 16 vCPUs (AMD EPYC).", "r²SCAN single point with band energies, 7 runs (10 atoms): from 5 s (96 k-points, bands at 34 k-points) to 33 s (80 k-points, bands at 141 k-points) on 4 vCPUs (AMD EPYC), summing to 85 s.", "r²SCAN single point with band energies (120 atoms, 1 k-point, bands at 7 k-points): 2.7 min on 16 vCPUs (Intel Xeon).", "The learned potential PET-MAD, first guess at the structure, which DFT may not use (10 atoms): 16 s on 4 vCPUs (Intel Xeon).", "The learned potential PET-MAD, relaxations of the shaken end members, with the choice of their supercell (120 atoms): 31 s on 4 vCPUs (Intel Xeon).", "HSE06 single point with band energies, 4 runs (10 atoms, bands at 6 k-points): from 31 s (72 k-points) to 33 s (12 k-points) on 16 vCPUs (AMD EPYC), summing to 2.1 min.", "icet and the learned potential PET-MAD, search for a special quasirandom structure, and its relaxation to start DFT from (120 atoms): 48 s on 4 vCPUs (Intel Xeon).", "r²SCAN+SOC single point with band energies, 2 runs (10 atoms, 12 k-points, bands at 6 k-points): 28 to 59 s each on 4 vCPUs (AMD EPYC).", "r²SCAN+SOC single point with band energies (120 atoms, 1 k-point, bands at 2 k-points): 20 min on 16 vCPUs (AMD EPYC).", "HSE06 single point with unfolded bands (120 atoms, 1 k-point, bands at 5 k-points): 22 min on 16 vCPUs (AMD EPYC).", "Together these used 14 vCPU-hours.", "Its runs, timed or not, include those on its pure end members."]}}